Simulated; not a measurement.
{"formula": "BAs", "space_group": "P6_3mc", "property": "lattice thermal conductivity", "of": {"temperature_K": 300}, "method": {"name": "the phonons' Boltzmann equation with three-phonon, four-phonon and isotope scattering, and wave-like tunnelling between branches, on forces from r²SCAN", "program": "The DFT code, phono3py 4.13 and FourPhonon 1.3, with our own scripts for the force constants", "known_error": "In our test of r²SCAN near 300 K on 44 crystals that are bonded in three dimensions, it lay typically 13% above single crystals' measured values and 50% above polycrystals', and one in ten was off by a factor of 2."}, "notes": ["The conductivity is a mean over directions, for the perfect lattice as it is at 0 K, whether or not that survives to this temperature.", "The force constants were fitted to the forces in 108 randomly displaced supercells, with Born charges found by perturbation theory with r²SCAN.", "The strongest bonds set the cubic forces' share, which says little of a loosely held atom.", "The carriers' medians are weighted by the heat that each mode carries, and that of the free path needn't be the product of the other two. These medians follow whichever modes still carry the heat, so more scattering can raise them.", "Branches are counted from the lowest at each wavevector.", "The phonons' mesh has 3,971 wavevectors, and a listed mode's share of the heat is that of all its equivalent wavevectors together. The modes nearest Γ also stand for the longer waves that the mesh misses, so their shares, and those of the lowest frequencies, depend on the mesh. The four-phonon rates are sampled at random, so the lifetime and share of a mode that is scattered mostly that way can be far off.", "The grains' walls are taken to scatter every phonon. The values by axis within one grain have the bulk crystal's tunnelling.", "Wavevectors q are in the reciprocal axes of the conventional cell.", "The remaining notes are on the crystal's structure and ground state.", "The gap in r²SCAN is typically 20 to 30% too narrow, by our tests."], "caution": "The crystal's structure or ground state is in some doubt; see the notes after the results.", "values": {"conductivity_W_per_m_K": 1100, "conductivity_by_axis_W_per_m_K": {"a": 1200, "b": 1200, "c": 890}, "isotopically_pure_conductivity_W_per_m_K": 1200, "conductivity_in_100_nm_grains_W_per_m_K": 100, "conductivity_by_axis_within_one_100_nm_grain_W_per_m_K": {"a": 100, "b": 100, "c": 94}, "frequency_below_which_heat_is_carried_in_100_nm_grains_cm-1": {"50%": 193, "90%": 268}, "percent_of_heat_by_the_lowest_three_branches_in_100_nm_grains": 56, "lattice_thermal_diffusivity_mm2_per_s": 520, "isochoric_heat_capacity_MJ_per_m3_K": 2.08, "heat_carriers": {"median_free_path_nm": 1000, "median_speed_km_per_s": 3.3, "median_lifetime_ps": 240, "percent_of_heat_capacity_that_carries_half_the_heat": 14}, "frequency_below_which_heat_is_carried_cm-1": {"50%": 185, "90%": 245}, "percent_of_heat_by_frequency_cm-1": {"0 to 50": 2, "50 to 100": 5, "100 to 150": 17, "150 to 200": 38, "200 to 250": 30, "250 to 300": 8}, "percent_of_heat_by_branch": {"1": 17, "2": 19, "3": 21, "4": 22, "5": 17, "6": 4, "7 to 12": 0}, "modes_that_carry_the_most_heat": [{"branch": 3, "at": "q = (2/19, 1/19, 2/11)", "equivalent_wavevectors": 24, "frequency_cm-1": 141, "speed_km_per_s": 6.4, "lifetime_ps": 270, "percent_of_heat": 0.7}, {"branch": 3, "at": "q = (2/19, 1/19, 1/11)", "equivalent_wavevectors": 24, "frequency_cm-1": 128, "speed_km_per_s": 6.7, "lifetime_ps": 200, "percent_of_heat": 0.6}, {"branch": 1, "at": "q = (1/19, 0, 0)", "equivalent_wavevectors": 6, "frequency_cm-1": 28, "speed_km_per_s": 4.7, "lifetime_ps": 1300, "percent_of_heat": 0.6}, {"branch": 4, "at": "q = (2/19, 1/19, 3/11)", "equivalent_wavevectors": 24, "frequency_cm-1": 163, "speed_km_per_s": 5.8, "lifetime_ps": 270, "percent_of_heat": 0.5}, {"branch": 4, "at": "q = (3/19, 1/19, 2/11)", "equivalent_wavevectors": 24, "frequency_cm-1": 177, "speed_km_per_s": 5.8, "lifetime_ps": 270, "percent_of_heat": 0.5}, {"branch": 3, "at": "q = (3/19, 1/19, 1/11)", "equivalent_wavevectors": 24, "frequency_cm-1": 164, "speed_km_per_s": 5.2, "lifetime_ps": 310, "percent_of_heat": 0.5}, {"branch": 3, "at": "q = (1/19, 0, 1/11)", "equivalent_wavevectors": 12, "frequency_cm-1": 62, "speed_km_per_s": 7.5, "lifetime_ps": 240, "percent_of_heat": 0.5}, {"branch": 4, "at": "q = (3/19, 1/19, 3/11)", "equivalent_wavevectors": 24, "frequency_cm-1": 190, "speed_km_per_s": 5.7, "lifetime_ps": 240, "percent_of_heat": 0.4}], "heat_capacity_weighted_anharmonic_linewidth_percent_of_frequency": 0.027, "cubic_forces_at_classical_thermal_displacements_percent_of_harmonic": 11, "four_phonon_percent_of_heat_carrying_phonons_scattering": 25, "tunnelling_percent_of_conductivity": 0}, "measured": ["Measured on BAs (zincblende, F-43m): thermal conductivity 1000 W/(m K) (single crystal, grown by chemical vapor transport).", "Measured on BAs (F-43m): thermal conductivity 1000 W/(m K).", "Measured on BAs (zincblende, F-43m): thermal conductivity 1300 W/(m K) (single crystal, 298 K).", "Measured on BAs (cubic, F-43m): thermal conductivity 1300 W/(m K).", "Measured on BAs (F-43m): thermal conductivity 1200 W/(m K) (300 K).", "Measured on BAs (zincblende, F-43m): thermal conductivity 11.4 W/(cm K), or 1140 W/(m K)."], "structure": {"cell": {"a": 3.366, "c": 5.574}, "sites": [["B", "2b", "1/3", "2/3", 0], ["As", "2b", "1/3", "2/3", 0.3742]], "relaxed_in": "r²SCAN", "starting_structure": "a calculated one from the Alexandria database"}, "ground_state": {"method": "r²SCAN", "program": "dft", "energy_above_hull_meV_per_atom": 30, "magnetic_order": "none"}, "notes_on_the_results": {"notes": ["The conductivity would be 69% higher without four-phonon scattering, and 28% lower in the relaxation-time approximation. The rise without four-phonon scattering is more than those collisions' share suggests, partly since it rests on modes with little other scattering, which are sampled coarsely.", "By the fitted force constants, the lowest optical mode at Γ is 139 cm⁻¹, moving the atoms mostly perpendicular to c, with 90% of its kinetic energy on As and 10% on B; and the lowest mode of the waves that double the cell, at A, is 110 cm⁻¹, moving the atoms mostly perpendicular to c, with 89% of its kinetic energy on As and 11% on B.", "A separate calculation of its harmonic spectrum, by frozen waves, found no imaginary mode at its own wavevectors.", "The remaining notes are on the crystal's structure and ground state.", "Another structure of this formula, a measured one (COD 9008833) in space group F-43m, lies 12 meV per atom below the crystal."]}, "run_times": {"this_property": ["Drawing of randomly displaced supercells: 1 s on 4 vCPUs (Intel Xeon).", "r²SCAN single point, 108 runs: from 7 s (16 atoms, 3×3×3 k-mesh) to 28 s (32 atoms, 18 k-points) on 4 vCPUs (AMD EPYC), summing to 25 min.", "r²SCAN single point, 4 runs (32 atoms, 36 k-points): 14 to 23 s each on 16 vCPUs (AMD EPYC), summing to 68 s.", "r²SCAN DFPT permittivity and Born charges with their ground state (4 atoms, 320 k-points, 847-point k-mesh for the density and further k-points of its own for the field's response): 29 s on 4 vCPUs (AMD EPYC).", "phono3py and FourPhonon, phonon Boltzmann transport with three-phonon scattering and randomly sampled four-phonon processes, after a fit of force constants to given forces (4 atoms, 3,971 three-phonon q-points): 5.2 min on 16 vCPUs (AMD EPYC).", "Together these used 3.4 vCPU-hours."]}}